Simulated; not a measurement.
{"property": "binding energies and charge levels of a defect pair", "host": "hafnon, HfSiO₄", "formula": "HfSiO4", "space_group": "I4_1/amd", "defect": "Ti on a site of Hf next to Y on a site of Hf", "symbol": "Ti_Hf–Y_Hf", "method": "The defects' values and the gaps are calculated by DFT, and not measured. The main ones are the hybrid HSE06's, with PBE0's and r²SCAN's beside them where those were obtained. The program is the DFT code, a plane-wave PAW code, at 420 eV, with one mean-value k-point in each supercell. In every functional the cell is held at r²SCAN's lattice, and the host's sites and the distances between them are r²SCAN's. At each charge r²SCAN relaxed many starts in the small cell (sites, bonds made or broken, spins and random moves), and the best of those in the main cell. HSE06 then relaxed the best few at the charges that might be stable, with further starts where a carrier might settle on one atom. PBE0, whose gap is wider, relaxed HSE06's lowest states again. Charged cells have Kumagai and Oba's correction (Phys. Rev. B 89, 195205), by our own code, with the static permittivity. Band edges are the perfect crystal's in the same functional, a hybrid's from a coarse mesh plus r²SCAN's change to a fine one, and they aren't shifted to the measured gap. As a check of the size, r²SCAN's lowest structures were relaxed again in the large cell. There is no spin–orbit coupling, dispersion term or vibrational energy. Each run's spin is collinear and fixed. Open shells with no net spin were tried only on dangling bonds in a covalent crystal, or where some moments had turned over by themselves. Holes on separate anions were mostly tried only with parallel spins, so their net spin is undecided.", "known_error": "Against 60 measured levels of pairs, most of them in Si and none a deep one in an oxide, this method's HSE06 missed by 0.09 eV on average and by at most 0.42, so close levels or spins may be in the wrong order, and 14 of the 60 came out metastable or at or beyond a band's edge. Against 18 measured binding energies HSE06 missed by 0.21 eV on average and by at most 0.74, nearly always binding too strongly. Other functionals' values weren't checked against measurements. Levels in wide-gap oxides and nitrides are probably less sure, since they move with the share of exact exchange. The large cell moved about 95% of r²SCAN's levels and bindings by 0.09 eV or less, though it tends to move a layered host's further. Searching 61 defects again, with three times the random moves, found a lower state in HSE06 for 5 of them, by 0.2 to 0.5 eV, and at 7 of 183 stable charges.", "definitions": "The two parts are nearest neighbours of their kinds of site, and an interstitial lies beside its partner or on an atom beside it. A binding energy is the separate parts' energy less the pair's, so it's positive where they attract. At a fixed charge the parts share it in the cheapest way that their counted states allow, which may leave a hole (h⁺) or an electron (e⁻) to the crystal. At a given Fermi level each has its own stable charge, and electrons come and go at that level. A neutral defect is the lowest of its neutral state and its charged ones with their carriers given to the crystal, at the band's edge or self-trapped. Each charge has the lowest sites, shape and spin that were found for it, so a level may join states on unlike sites. Levels are thermodynamic. Stable charges, structures and unlabelled values are HSE06's. A level at or just beyond an edge is of a localised state, and may lie inside the real gap, above all where HSE06's is too narrow. Another functional's values are for the same charges, from its own valence band, and may lie outside its own gap. They're left out where no such state was obtained in it, or its lowest isn't counted. A state isn't counted if a carrier has over 30% of its weight spread on the far half of the atoms, so shallow, hydrogen-like levels are missing, and such a donor or acceptor shows as charged across the gap. Nor is one in which the host breaks down at an extreme charge, by joining its anions with more holes than the parts bring or by further atoms leaving their sites, though most that have a milder charge's shape do count, as do most pairs with v_O at +2. Such states weren't searched in full. A state's energy is its cell's less the perfect cell's, with its electrons exchanged at the valence band's top and no reservoir for its atoms. Its nearest atoms are in Å from its middle. An atom's moment is the spin in its share of the cell, which can be a neighbour's dangling bond's. A small v is a vacancy.", "notes_with_values_in_HSE06_unless_they_name_another_method": ["Some of these results are doubtful; see the notes after them."], "band_gap_eV": {"HSE06": 7.24, "PBE0": 8.02, "r2SCAN": 6.0}, "binding_energies": {"at_fixed_charge": [{"reaction": "Ti_Hf(+1) + Y_Hf(0) → Ti_Hf–Y_Hf(+1)", "binding_eV": {"HSE06": 0.52, "PBE0": 0.53}}, {"reaction": "Ti_Hf(0) + Y_Hf(0) → Ti_Hf–Y_Hf(0)", "binding_eV": {"HSE06": 0.2, "PBE0": 0.2}}, {"reaction": "Ti_Hf(0) + Y_Hf(-1) → Ti_Hf–Y_Hf(-1)", "binding_eV": {"HSE06": 0.02, "PBE0": 0.02, "r2SCAN": 0.01, "r2SCAN_in_the_large_cell": 0.0}}, {"reaction": "Ti_Hf(-1) + Y_Hf(-1) → Ti_Hf–Y_Hf(-2)", "binding_eV": {"HSE06": -0.32, "PBE0": -0.32, "r2SCAN": -0.31, "r2SCAN_in_the_large_cell": -0.33}}, {"reaction": "Ti_Hf(-2) + Y_Hf(-1) → Ti_Hf–Y_Hf(-3)", "binding_eV": {"HSE06": -0.65, "PBE0": -0.65, "r2SCAN": -0.62, "r2SCAN_in_the_large_cell": -0.62}}], "by_fermi_level_in_HSE06": [{"fermi_level": "the valence band's top", "reaction": "Ti_Hf(+1) + Y_Hf(0) → Ti_Hf–Y_Hf(+1)", "binding_eV": {"HSE06": 0.52}}, {"fermi_level": "mid-gap", "reaction": "Ti_Hf(0) + Y_Hf(-1) → Ti_Hf–Y_Hf(-1)", "binding_eV": {"HSE06": 0.02}}, {"fermi_level": "the conduction band's bottom", "reaction": "Ti_Hf(-2) + Y_Hf(-1) → Ti_Hf–Y_Hf(-3)", "binding_eV": {"HSE06": -0.65}}], "between_neutral_defects_in_HSE06": {"binding_eV": {"HSE06": 0.2}, "with_their_carriers_in_the_crystal": []}}, "stable_charges_in_HSE06": [1, 0, -1, -2, -3], "charge_transition_levels": [{"transition": "(+1/0)", "above_valence_band_eV": {"HSE06": 0.43, "PBE0": 0.81}, "below_conduction_band_in_HSE06_eV": 6.81}, {"transition": "(0/-1)", "above_valence_band_eV": {"HSE06": 0.49, "PBE0": 0.87}, "below_conduction_band_in_HSE06_eV": 6.76}, {"transition": "(-1/-2)", "above_valence_band_eV": {"HSE06": 4.13, "PBE0": 4.52, "r2SCAN": 3.74, "r2SCAN_in_the_large_cell": 3.75}, "below_conduction_band_in_HSE06_eV": 3.11}, {"transition": "(-2/-3)", "above_valence_band_eV": {"HSE06": 6.7, "PBE0": 7.1, "r2SCAN": 5.89, "r2SCAN_in_the_large_cell": 5.88}, "below_conduction_band_in_HSE06_eV": 0.54}], "parts_alone": {"Ti_Hf": {"stable_charges_in_HSE06": [1, 0, -1, -2], "charge_transition_levels": [{"transition": "(+1/0)", "above_valence_band_eV": {"HSE06": 0.1, "PBE0": 0.48}, "below_conduction_band_in_HSE06_eV": 7.14}, {"transition": "(0/-1)", "above_valence_band_eV": {"HSE06": 3.79, "PBE0": 4.17, "r2SCAN": 3.42, "r2SCAN_in_the_large_cell": 3.42}, "below_conduction_band_in_HSE06_eV": 3.45}, {"transition": "(-1/-2)", "above_valence_band_eV": {"HSE06": 6.37, "PBE0": 6.77, "r2SCAN": 5.59, "r2SCAN_in_the_large_cell": 5.59}, "below_conduction_band_in_HSE06_eV": 0.87}]}, "Y_Hf": {"stable_charges_in_HSE06": [0, -1], "charge_transition_levels": [{"transition": "(0/-1)", "above_valence_band_eV": {"HSE06": 0.31, "PBE0": 0.68}, "below_conduction_band_in_HSE06_eV": 6.93}]}}, "states": [{"method": "HSE06", "charge": 2, "stable_for_fermi_levels_eV": null, "net_spin_μB": 3, "structure": "One Ti lies on an 8-fold site of Hf, with 7 O at 1.90 to 2.13 Å. One Y lies on an 8-fold site of Hf, with 8 O at 2.17 to 2.45 Å. Those two atoms are 3.64 Å apart. Its largest moments, in μB, are 0.57 on O, 0.54 on O, 0.53 on O, 0.42 on O, 0.40 on O and 0.37 on O.", "energy_eV": {"HSE06": 25098.836}, "of_which_Kumagai_Oba_correction_eV": 0.108}, {"method": "HSE06", "charge": 1, "stable_for_fermi_levels_eV": [0.0, 0.43], "net_spin_μB": 2, "structure": "One Ti lies on an 8-fold site of Hf, with 7 O at 1.89 to 2.12 Å. One Y lies on an 8-fold site of Hf, with 8 O at 2.20 to 2.46 Å. Those two atoms are 3.63 Å apart. Its largest moments, in μB, are 0.56 on O, 0.52 on O, 0.43 on O and 0.40 on O.", "energy_eV": {"HSE06": 25098.73}, "of_which_Kumagai_Oba_correction_eV": -0.04, "nearest_atoms": ["Ti -1.59 0.06 0.87", "Y 1.59 -0.06 -0.87", "O 0.28 -0.03 1.17", "O -1.68 1.93 0.25", "O -1.69 1.13 2.56", "O -3.65 -0.04 1.00", "O -1.69 -1.82 -0.03", "O -1.69 -1.26 2.50", "O -0.86 -0.17 -1.11", "O 1.57 -2.23 -0.46", "O 3.77 -0.05 -1.25", "O 1.57 2.11 -0.46", "O 2.81 -0.06 1.13", "O 1.55 1.19 -2.85", "O 1.56 -1.31 -2.85", "Si -1.68 -0.09 3.64", "O -3.23 0.21 -1.67", "O -4.93 1.12 -2.78"], "next_state_found": {"method": "HSE06", "higher_by_eV": {"HSE06": 0.38}, "net_spin_μB": 2, "structure": "One Ti lies on an 8-fold site of Hf, with 8 O at 1.96 to 2.55 Å. One Y lies on an 8-fold site of Hf, with 8 O at 2.15 to 2.43 Å. Those two atoms are 3.68 Å apart. Its largest moments, in μB, are 0.71 on O, 0.50 on O and 0.44 on O."}}, {"method": "HSE06", "charge": 0, "stable_for_fermi_levels_eV": [0.43, 0.49], "net_spin_μB": 1, "structure": "One Ti lies on an 8-fold site of Hf, with 8 O at 1.96 to 2.57 Å. One Y lies on an 8-fold site of Hf, with 8 O at 2.20 to 2.43 Å. Those two atoms are 3.66 Å apart. Its largest moments, in μB, are 0.52 on O and 0.42 on O.", "energy_eV": {"HSE06": 25099.156}, "of_which_Kumagai_Oba_correction_eV": 0, "nearest_atoms": ["Ti -1.64 0.05 0.81", "Y 1.64 -0.05 -0.81", "O 0.28 -0.01 1.20", "O -1.65 1.94 0.27", "O -3.63 -0.03 1.11", "O -1.58 -1.84 0.04", "O -1.69 1.15 2.58", "O -1.68 -1.26 2.54", "O -0.66 -0.19 -1.12", "O 3.80 -0.04 -1.20", "O 1.61 -2.23 -0.42", "O 1.60 2.13 -0.42", "O 2.83 -0.04 1.19", "O 1.58 1.20 -2.81", "O 1.61 -1.30 -2.81", "O -3.05 0.03 -1.34", "Si -1.67 -0.07 3.66"], "next_state_found": {"method": "HSE06", "higher_by_eV": {"HSE06": 0.05}, "net_spin_μB": 1, "structure": "One Ti lies on an 8-fold site of Hf, with 8 O at 1.96 to 2.54 Å. One Y lies on an 8-fold site of Hf, with 8 O at 2.17 to 2.45 Å. Those two atoms are 3.72 Å apart. Its largest moments, in μB, are 0.76 on O."}}, {"method": "HSE06", "charge": -1, "stable_for_fermi_levels_eV": [0.49, 4.13], "net_spin_μB": 0, "structure": "One Ti lies on an 8-fold site of Hf, with 8 O at 1.97 to 2.37 Å. One Y lies on an 8-fold site of Hf, with 8 O at 2.22 to 2.41 Å. Those two atoms are 3.55 Å apart.", "energy_eV": {"HSE06": 25099.641}, "of_which_Kumagai_Oba_correction_eV": 0.312, "nearest_atoms": ["Ti -1.61 0.00 0.75", "Y 1.61 0.00 -0.75", "O 0.29 0.00 1.26", "O -1.66 -2.00 0.34", "O -1.66 2.00 0.34", "O -0.60 0.00 -1.06", "O -3.64 0.00 1.16", "O 1.64 -2.18 -0.35", "O 1.64 2.19 -0.36", "O 3.81 0.01 -1.14", "O -1.67 -1.21 2.64", "O -1.67 1.21 2.64", "O 2.84 0.00 1.25", "O 1.62 -1.26 -2.75", "O 1.62 1.26 -2.75", "O -2.96 0.00 -1.20"]}, {"method": "HSE06", "charge": -2, "stable_for_fermi_levels_eV": [4.13, 6.7], "net_spin_μB": 1, "structure": "One Ti lies on an 8-fold site of Hf, with 8 O at 2.08 to 2.40 Å. One Y lies on an 8-fold site of Hf, with 8 O at 2.20 to 2.39 Å. Those two atoms are 3.53 Å apart. Its largest moments, in μB, are 0.91 on Ti.", "energy_eV": {"HSE06": 25103.775}, "of_which_Kumagai_Oba_correction_eV": 0.889, "nearest_atoms": ["Ti -1.61 0.00 0.73", "Y 1.61 0.00 -0.73", "O 0.40 0.00 1.26", "O -0.56 0.00 -1.12", "O -1.63 -2.09 0.34", "O -1.63 2.09 0.34", "O -3.72 0.00 1.13", "O 1.67 -2.19 -0.37", "O 1.67 2.19 -0.37", "O 3.82 0.00 -1.14", "O -1.66 -1.23 2.68", "O -1.66 1.23 2.68", "O 2.92 0.00 1.27", "O 1.65 1.26 -2.76", "O 1.65 -1.26 -2.76", "O -2.97 0.00 -1.25", "Si -1.70 0.00 -2.24"]}, {"method": "HSE06", "charge": -3, "stable_for_fermi_levels_eV": [6.7, 7.24], "net_spin_μB": 2, "structure": "One Y lies on an 8-fold site of Hf, with 8 O at 2.18 to 2.46 Å. One Ti lies on an 8-fold site of Hf, with 7 O at 2.10 to 2.33 Å. Those two atoms are 3.48 Å apart. Its largest moments, in μB, are 1.73 on Ti.", "energy_eV": {"HSE06": 25110.471}, "of_which_Kumagai_Oba_correction_eV": 1.758, "nearest_atoms": ["Y 1.56 0.00 -0.78", "Ti -1.56 0.00 0.78", "O 0.49 0.00 1.21", "O -0.57 0.00 -1.25", "O -1.67 -2.14 0.31", "O -1.67 2.14 0.31", "O 1.66 -2.20 -0.43", "O 1.65 2.20 -0.43", "O -3.80 0.00 1.02", "O 3.80 0.01 -1.20", "O -1.67 -1.27 2.72", "O -1.67 1.27 2.72", "O 1.64 1.26 -2.83", "O 1.64 -1.27 -2.83", "O 2.97 0.00 1.24", "O -3.11 0.01 -1.55", "Si -1.65 0.00 3.69"]}, {"method": "HSE06", "charge": -5, "stable_for_fermi_levels_eV": null, "net_spin_μB": 2, "structure": "One Ti lies on an 8-fold site of Hf, with 7 O at 2.13 to 2.39 Å. One Y lies on an 8-fold site of Hf, with 8 O at 2.17 to 2.45 Å. Those two atoms are 3.46 Å apart. Of the host's other atoms, these have drawn together: Hf–Si from 3.61 to 2.84 Å. Its largest moments, in μB, are 1.73 on Ti.", "energy_eV": {"HSE06": 25126.395}, "of_which_Kumagai_Oba_correction_eV": 4.005}], "search": {"charges_tried": [-5, -4, -3, -2, -1, 0, 1, 2], "r2SCAN_relaxations_in_the_small_cell": 431, "r2SCAN_relaxations_in_the_main_cell": 29, "HSE06_relaxations": 25}, "host_crystal": {"lattice": "relaxed in r²SCAN", "primitive_cell_Å": ["3.2908 3.2908 2.9857", "-3.2908 -3.2908 2.9857", "3.2908 -3.2908 -2.9857"], "atoms_Å": ["Hf 0.0000 -1.6454 0.7464", "Hf 3.2908 -1.6454 2.2393", "Si 3.2908 -1.6454 -0.7464", "Si 0.0000 -1.6454 3.7321", "O 3.2908 -2.8605 -1.8219", "O 0.0000 -0.4302 4.8076", "O 1.2151 -1.6454 2.6566", "O 2.0756 -1.6454 0.3291", "O 0.0000 -3.7210 1.1637", "O 3.2908 0.4302 1.8219", "O -1.2151 -1.6454 2.6566", "O 4.5059 -1.6454 0.3291"], "static_permittivity_in_r2SCAN_xx_yy_zz": [11.6, 11.6, 11.6], "supercells": {"small": {"atoms": 96, "nearest_image_Å": 11.1}, "main": {"atoms": 180, "nearest_image_Å": 13.7, "matrix": [[3, 1, 1], [-1, 0, 2], [-2, -3, -2]], "k_point": [0.23, -0.23, 0.25]}, "large": {"atoms": 360, "nearest_image_Å": 15.9}}}, "notes_on_the_results": {"notes_with_values_in_HSE06_unless_they_name_another_method": ["As the cell gives it, Y_Hf would also take the charge -3 within 0.3 eV of the conduction band. That isn't counted, as those electrons may be the host's own, and so may those of any level as near to that band.", "Y_Hf(-3) has a state in which atoms of the host have left their sites to take the further electrons, which isn't counted. It would lie under the more positive charges for a Fermi level above 7.15 eV."]}, "run_times": ["search of many r²SCAN relaxations, four at a time, in the small cell, 10 runs (96 atoms): 928 to 10,396 s each on 16 vCPUs (AMD EPYC, Intel Xeon).", "r²SCAN relaxation, in the main cell, 30 runs: 76 to 706 s each on 8 vCPUs (AMD EPYC).", "HSE06 band edges, in the primitive cell (12 atoms): 20 s on 32 vCPUs (AMD EPYC).", "r²SCAN band edges, in the primitive cell, 2 runs (12 atoms): 6 to 15 s each on 32 vCPUs (AMD EPYC).", "HSE06 relaxation, in the main cell, 26 runs: 7 to 49 s each on one H100.", "r²SCAN relaxation, in the large cell, 5 runs: 5 to 18 s each on one H100.", "PBE0 relaxation, in the main cell, 7 runs: 7 to 16 s each on one H100.", "PBE0 band edges, in the primitive cell (12 atoms): 15 s on 32 vCPUs (AMD EPYC)."]}